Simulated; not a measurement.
{"formula": "C8H12N2O6", "space_group": "P2_1/c", "property": "effective masses", "method": {"name": "r²SCAN+rVV10 without spin–orbit coupling or phonons, as the bare bands' conductivity masses, averaged over each edge's carriers at 300 K", "program": "The DFT code and BoltzTraP2 26.3.1"}, "notes": ["A carrier's mass is the harmonic mean over directions.", "The distance to the next band is the least at one k-point, among the states within 0.1 eV of the edge.", "A density-of-states mass gives the effective density of states at 300 K, and can lie under the conductivity mass where a band isn't parabolic.", "Values are capped at 50 mₑ. A heavier mass is only rough, and the interpolation's noise can make it far too light.", "Coordinates of k are in the reciprocal axes of the conventional cell.", "The remaining notes are on the crystal's structure and ground state.", "In a crystal of molecules, the gap in r²SCAN+rVV10 was typically 35 to 45% narrower than by G₀W₀ in our tests."], "caution": "Some of these results are doubtful; see the notes after them.", "values": {"electron_mass_mₑ": 6.8, "electron_masses_by_direction_mₑ": {"at 16° from the normal to the bc plane": 4.1, "at 16° from c": 9.9, "along b": 11}, "electron_density_of_states_mass_mₑ": 5.5, "effective_density_of_conduction_states_at_300_K_per_cm3": 3.2e+20, "conduction_bottom_at": "zone-boundary point k = (0.5, 0, 0)", "distance_to_the_next_conduction_band_eV": 0.0, "hole_mass_mₑ": 7.9, "hole_masses_by_direction_mₑ": {"at 2° from [101]": 3.2, "along b": 22, "at 25° from a": "over 50"}, "hole_density_of_states_mass_mₑ": 11, "effective_density_of_valence_states_at_300_K_per_cm3": 9.7e+20, "valence_top_at": "Γ", "distance_to_the_next_valence_band_eV": 0.0}, "structure": {"cell": {"a": 5.313, "b": 10.809, "c": 8.303, "beta": 98.2}, "sites": [["C", "4e", 0.0684, 0.0502, 0.1455], ["C", "4e", 0.1458, 0.5953, 0.4561], ["C", "4e", 0.1454, 0.1016, 0.3126], ["C", "4e", 0.3126, 0.6959, 0.4092], ["H", "4e", 0.2242, 0.7136, 0.9185], ["H", "4e", 0.2383, 0.1618, 0.7443], ["H", "4e", 0.2799, 0.0561, 0.5345], ["H", "4e", 0.345, 0.6859, 0.283], ["H", "4e", 0.4944, 0.6953, 0.4887], ["H", "4e", 0.4934, 0.082, 0.7672], ["O", "4e", 0.1183, 0.2113, 0.3445], ["O", "4e", 0.2402, 0.0188, 0.4179], ["O", "4e", 0.3193, 0.088, 0.7072], ["N", "4e", 0.2086, 0.5428, 0.6017]], "relaxed_in": "r²SCAN+rVV10", "starting_structure": "a measured one from the Crystallography Open Database"}, "ground_state": {"method": "r²SCAN+rVV10", "program": "dft", "energy_above_hull_meV_per_atom": 162, "magnetic_order": "none"}, "notes_on_the_results": {"notes": ["Holes, whose edge lies at Γ: 3.18 mₑ at 2° from [101], 21.8 along b and 51 at 25° from a, with a harmonic mean of 7.89. Their density-of-states mass, with all bands and valleys, is 11.4 mₑ. At the edge's own wavevector, the next band lies 0.07 eV lower. Among the states within 0.1 eV of the edge, that vertical distance falls to zero.", "HSE06 puts the valence top at zone-boundary point k = (0.5, 0, 0), so the holes' masses may differ from these.", "The remaining notes are on the crystal's structure and ground state.", "Its volume ends 7% smaller than in the measured structure from which it began. The calculation leaves out thermal and zero-point expansion."], "on_the_method": {"known_error": "We have no test on crystals of molecules or on bands as narrow as its electrons' and holes', whose masses depend strongly on the functional, and whose real carriers often hop as small polarons."}}, "run_times": {"this_property": ["r²SCAN+rVV10 single point with band energies, 5 runs (56 atoms, 24 k-points): from 7 s (bands at 17 k-points) to 56 s (bands at 320 k-points) on 16 vCPUs (Intel Xeon), summing to 2.5 min.", "BoltzTraP2, band interpolation and Boltzmann transport (56 atoms, 6 bands, 297 irreducible k-points): 5 s on 4 vCPUs (AMD EPYC).", "Together these used 40 vCPU-minutes."]}}